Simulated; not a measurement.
{"formula": "Rb2Ca3Br8", "space_group": "C2/m", "property": "orbital make-up of the electronic states", "method": {"name": "r²SCAN+rVV10, with Löwdin's projections of the states", "program": "our DFT code", "known_error": "In our tests on 61 crystals, our DFT code and VASP agreed within 0.05 eV on a centre and 1 point on a share nine times in ten, but another choice of orbitals often changes a share by 10 to 60% of itself, and typically moves a centre by 0.1 eV, or by 0.3 for an early metal's d and 0.7 for a metal's p."}, "notes": ["Our DFT code projects the states on free atoms' orbitals, made orthogonal by Löwdin's method, and our own script averages over energy, so counts and shares are approximate.", "A shell's centre is the mean energy of the middle 80% of its filled states, over all its element's atoms, and its marks are the means around their 10% and 90% points. Its count includes its share of the bonds, so a formally empty shell has one too.", "Energies are from the valence-band top, and states are counted down to −17 eV. A shell may have gaps between its marks, so its centre is a mean and needn't be a level. Weight in a distant band can pull a mark far out, and the centre too.", "The shares of the highest filled and the lowest empty state are means over any states that are degenerate with them. Those within 0.3 eV can differ, since a flatter band nearby can outweigh that state.", "The empty d shell of Ca is projected on for the shares, and not for the counts.", "The d shell of Ca is wide enough to take in part of the neighbours' states, so its weight in the filled states can be too high.", "These states are calculated without spin–orbit coupling, which would split Br 4p and Rb 4p.", "The remaining notes are on the crystal's structure and ground state.", "The gap of a halide in r²SCAN+rVV10 is typically 25 to 35% too narrow, by our tests."], "caution": "Some of these results are doubtful; see the notes after them.", "structure": {"cell": {"a": 16.316, "b": 8.558, "c": 7.377, "beta": 108.25}, "sites": [["Rb", "4i", 0.2649, 0, 0.8333], ["Ca", "2a", 0, 0, 0], ["Ca", "4h", 0, 0.2592, 0.5], ["Br", "4i", 0.1012, 0, 0.4039], ["Br", "4i", 0.3867, 0, 0.5426], ["Br", "8j", 0.103, 0.2322, 0.8949]], "relaxed_in": "r²SCAN+rVV10", "starting_structure": "a calculated one from the Alexandria database"}, "values": {"filled_shells": {"Rb 4p": {"electrons_per_atom": 6.0, "centre_eV": -8.83, "lower_mark_eV": -8.9, "upper_mark_eV": -8.8}, "Br 4p": {"electrons_per_atom": 5.8, "centre_eV": -0.95, "lower_mark_eV": -1.8, "upper_mark_eV": -0.2}}, "shares_within_0.3_eV_of_the_valence_band_top_percent": {"Br 4p": 98, "Ca 3d": 1, "the rest": 1}, "shares_within_0.3_eV_of_the_conduction_band_bottom_percent": {"Ca 3d": 16, "Br 4p": 2, "the rest": 82}, "shares_of_the_highest_filled_state_percent": {"Br 4p": 99, "the rest": 1}, "shares_of_the_lowest_empty_state_percent": {"Ca 3d": 7, "the rest": 93}}, "ground_state": {"method": "r²SCAN+rVV10", "program": "our DFT code", "energy_above_hull_meV_per_atom": 30, "magnetic_order": "none"}, "notes_on_the_results": {"notes": ["The highest energy at which Rb 4p holds most of the states is −8.76 eV, and the next band begins 6.60 eV above that.", "The rest of the states lies in shells that aren't named, such as most elements' outer s, or in no orbital, as between the atoms. At the conduction-band bottom it is so large that the named shells are a poor description. Most metals' empty p shells aren't projected on, so their neighbours' counts and shares take in part of that weight."]}, "run_times": {"this_property": ["Our DFT code, r²SCAN+rVV10 single point with density of states, 2 runs (13 atoms, 4×4×4 k-mesh, 8×8×8 k-mesh for the density of states): 29 to 61 s each on 16 vCPUs (AMD EPYC).", "Of these, the runs added for the analysis of the shells (methods run: r²SCAN+rVV10) used 7.7 vCPU-minutes.", "Of these, the runs added for the analysis of the band edges (methods run: r²SCAN+rVV10) used 16 vCPU-minutes.", "A calculation may also rest on runs that weren't added for it."]}}